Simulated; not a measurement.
{"formula": "BaZn(SeO3)2", "space_group": "P2_1/c", "property": "spin–orbit splittings at the band edges", "method": {"name": "r²SCAN with spin–orbit coupling", "program": "dft", "known_error": "In our tests on 11 semiconductors with no atom heavier than tellurium, r²SCAN's split-off energies were typically 5% under the measured ones (in Carrier and Wei, arXiv:cond-mat/0403409), while its gaps are usually too narrow, and its spin splittings have had only one test against measurement (Sakano et al., arXiv:1205.3005)."}, "notes": ["The bands, and so the gap, were made self-consistent with spin–orbit coupling, with no atom moved.", "The crystal has an inversion, which with time reversal keeps every level twofold, so no band's spins are split.", "Coordinates of k are in the reciprocal axes of the conventional cell.", "The remaining notes are on the crystal's structure and ground state.", "A crystal with this formula and space group has been made, but this one began from another, predicted structure, and needn't have the same arrangement of atoms.", "The gap in r²SCAN is typically 20 to 30% too narrow, by our tests."], "values": {"r²SCAN_gap_without_the_coupling_eV": 4.73, "r²SCAN_gap_with_the_coupling_eV": 4.72, "valence_top_at": "zone-boundary point k = (0.5, 0, 0)", "conduction_bottom_at": "zone-boundary point k = (0.5, 0.5, −0.5)", "valence_spin_splitting_meV": 0, "valence_spin_splitting_coefficient_α_eV_Å": 0, "conduction_spin_splitting_meV": 0, "conduction_spin_splitting_coefficient_α_eV_Å": 0}, "measured": ["Measured on BaZn(SeO3)2 (monoclinic): optical gap 3.8 eV.", "Measured on BaZn(SeO3)2 (phase not stated): optical gap 3.8 eV (monoclinic)."], "structure": {"cell": {"a": 5.812, "b": 13.123, "c": 8.604, "beta": 92.92}, "sites": [["Ba", "4e", 0.21, 0.2003, 0.2045], ["Zn", "4e", 0.352, 0.6392, 0.5803], ["Se", "4e", 0.2483, 0.6324, 0.9489], ["Se", "4e", 0.2588, 0.0063, 0.7857], ["O", "4e", 0.009, 0.6754, 0.0288], ["O", "4e", 0.1556, 0.5785, 0.4168], ["O", "4e", 0.184, 0.6722, 0.7619], ["O", "4e", 0.3087, 0.1182, 0.8865], ["O", "4e", 0.4544, 0.7209, 1.0061], ["O", "4e", 0.4662, 0.0295, 0.2266]], "relaxed_in": "r²SCAN", "starting_structure": "a calculated one from the Alexandria database"}, "ground_state": {"method": "r²SCAN", "program": "dft", "energy_above_hull_meV_per_atom": 9, "magnetic_order": "none"}, "notes_on_the_results": {"notes": ["Without the coupling, neither edge is a threefold level that lies clear of the other bands, so no split-off energy is given.", "The remaining notes are on the crystal's structure and ground state.", "The crystal lies 9 meV per atom above another structure of this formula, one from the Materials Project in space group P2_1/c too but with its atoms arranged differently."]}, "run_times": {"this_property": ["r²SCAN+SOC single point with band energies (40 atoms, 16 k-points, with a search for the band edges over many further k-points): 62 s on 16 vCPUs (Intel Xeon)."]}}